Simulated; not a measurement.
{"formula": "PbGa12O19", "space_group": "P6_3/mmc", "property": "band gap", "method": {"name": "HSE06, without phonons or spin–orbit coupling, but for the values that name the coupling", "program": "dft", "known_error": "In our tests on crystals other than halides to which it gave 4 to 6 eV, HSE06 missed 14 measured band gaps by 0.4 eV on average, nearly always too narrow, and 28 edges of absorption by as much, either way."}, "notes": ["The change that spin–orbit coupling makes to the gap is from HSE06 made self-consistent with it."], "structure": {"cell": {"a": 5.803, "c": 22.8}, "sites": [["Pb", "2c", "1/3", "2/3", 0.25], ["Ga", "2a", 0, 0, 0], ["Ga", "2b", 0, 0, 0.25], ["Ga", "4f", "1/3", "2/3", 0.5273], ["Ga", "4f", "1/3", "2/3", 0.6899], ["Ga", "12k", 0.168, 0.336, 0.1094], ["O", "4e", 0, 0, 0.1501], ["O", "4f", "1/3", "2/3", 0.0552], ["O", "6h", 0.8174, 0.6348, 0.25], ["O", "12k", 0.1553, 0.3106, 0.5525], ["O", "12k", 0.4965, 0.993, 0.1495]], "relaxed_in": "r²SCAN", "starting_structure": "a calculated one from the Materials Cloud three-dimensional crystals database, as copied in the data set Massive Atomic Diversity"}, "values": {"band_gap_eV": 4.04, "gap_type": "indirect", "valence_top_at": "H", "conduction_bottom_at": "Γ", "least_direct_gap_eV": 4.19, "least_direct_gap_at": "Γ", "band_gap_with_spin_orbit_eV": 4.01, "least_direct_gap_with_spin_orbit_eV": 4.19}, "ground_state": {"method": "r²SCAN", "program": "dft", "energy_above_hull_meV_per_atom": 6, "band_gap_eV": 3.12, "band_gap_with_spin_orbit_eV": 3.11, "magnetic_order": "none"}, "run_times": {"this_property": ["HSE06 single point with band energies, 2 runs (64 atoms): 31 s (9 k-points, bands at 1 k-point) and 67 s (16 k-points, bands at 5 k-points) on 32 vCPUs (Intel Xeon).", "HSE06+SOC single point with band energies (64 atoms, 9 k-points, bands at 1 k-point): 4.4 min on 32 vCPUs (Intel Xeon).", "Together these used 3.2 vCPU-hours."]}}